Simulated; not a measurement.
{"what": "The least recoil energy that knocks Ti off a surface, as in sputtering and in the ion step of plasma atomic layer etching", "surface": "bare TiN(111), ending in Ti, then modified (N replaced by 3 Cl: 3 in the cell, or 3.2 per nm²)", "kick": "It's given to the Ti atom, along the outward normal.", "series": "Other records change the material, its ending, the modifier, its coverage, the kicked atoms or the angle.", "method": "Born–Oppenheimer molecular dynamics in plane-wave PAW DFT, with r²SCAN in VASP, a cutoff of 400 eV and no dipole correction. It has a shifted 2×2 mesh, Gaussian smearing of 0.2 eV, whose free energy it follows, and the PAW files Cl, N, O and Ti_pv.", "search": "The kicked atoms are given one common velocity, and the rest start still, at 0 K. Velocity Verlet moves them on VASP's forces, with no thermostat and a time step that keeps each move under about 0.1 Å. As bonds stretch, the electrons are solved again from spin-polarised starts, and a lower state is taken. A trial near the threshold then goes back to about where that state became the lower. The energy that it still gains is added to the outward motion of the kicked atoms and their ligands. A trial ends once the leading atom has turned back, or has come clear, with whatever it carries, by 2.5 Å more than the covalent radii's sum and at least 4 Å, or by 0.8 Å less once it's over the whole slab and pulled by under 0.2 eV/Å. One that does neither in 1.6 ps or 700 steps, or that nears the slab's next image, counts as not leaving. One that is clear counts as leaving if it has energy to spare. That is its kinetic energy along the normal, less the binding that remains and the numerical drift of the total energy, of which a hot molecule, or one with atoms that weren't kicked, is charged only its rise's share. The binding comes from the slab and the fragment calculated apart, each neutral and as it stands. Kicks are tried until one that takes it off and one that doesn't lie within 6%. That assumes that a stronger kick never does less, which can fail where the atom runs into others or can take them with it.", "limits": "This is one site and one direction, and counts only the first flight. What leaves is taken to be neutral, and the electrons stay in their lowest state that was found. Their total spin is free to change, which a real flight may be too quick for, and would then cost more. There are no vibrations, which would spread the threshold, and no spin–orbit coupling, which would lower it for a heavy open-shell atom. It isn't the ion energy at which sputtering begins, since an ion passes on only part of its energy, and that has to be turned outwards.", "check_against_measurements": "Three thresholds in r²SCAN were checked against electron-beam damage. A threshold's largest part is the energy to free an atom, which was checked by 24 elements' cohesive energies, without zero-point or spin–orbit terms. In r²SCAN those are a mean of 0.36 eV (6%) off, and the differences between elements 0.51 eV (25%), of which 94% have the right sign. The three thresholds meet the marks that were set beforehand, and those differences miss theirs, of 20%. Neither check has a surface of this sort, so it's unchecked.", "slab": "Ti₄₈Cl₉N₃₃O₁₂, over 93 Å². The slab was cut from the bulk crystal, with 7 atomic layers, of which 4 are Ti. The lowest 3 are held at the bulk's places. A held layer of O covers its back. Of the surface before its modification: This slab's lowest state is magnetic in r²SCAN+rVV10, and more weakly so in RPBE, which wasn't checked against a measurement. The modified layer is the lowest, in r²SCAN+rVV10 in our DFT code, of those that learned potentials proposed after 15,193 trial structures. A plasma leaves a layer that is less ordered, and often thicker. Its lattice is r²SCAN+rVV10's, from our DFT code. Its free atoms were relaxed in r²SCAN in VASP, to a largest force of 0.03 eV/Å.", "threshold_in_r²SCAN": {"no_threshold": "The search was stopped unfinished, for want of computing time. A kick of 11.14 eV took the Ti off, as Ti. One of 9.396 eV didn't."}, "the_kicked_atoms": {"about": "In r²SCAN, before the kick. Bonds are judged by distance, up to 1.25 times the covalent radii's sum, but none is counted between a compound's cations, and only one for an H on a non-metal. Bader's charges scatter by about 0.1 e between like atoms.", "kicked_mass_Da": 47.9, "depth_of_the_Ti_under_the_highest_atom_Å": 1.73, "bonds_to_the_rest_Å": {"Ti–N": [2.12, 2.12], "Ti–Cl": [2.51, 2.53, 2.53]}, "in_the_way": "Going straight, a kicked Ti would pass 1.86 Å from Cl 97. They're 2.51 Å apart at rest, and their covalent radii sum to 2.62. So it probably has to squeeze past, and the threshold may not be a measure of its bonds alone.", "Bader_charges_e": {"the_kicked_Ti": 1.25, "mean_of_the_atoms_that_hold_it": {"Cl": -0.73, "N": -1.88}}, "the_slab's_moment_μB": 0.67}, "frozen_removal_energy": {"about": "The energy to take the kicked atoms far away with every atom frozen, theirs and the slab's, as single points on the r²SCAN structure. The slab and the free atoms are each neutral, and each the lowest that a few starting spins led to. The other methods start from r²SCAN's electronic states, and only rVV10 has long-range dispersion. Nothing relaxes, so it's more than a desorption energy.", "eV": {"r²SCAN": 6.5, "r²SCAN+rVV10": 6.84, "PBEsol": 8.14, "RPBE": 6.27}, "the_methods": "agree that it costs energy", "spread_eV": 1.87, "spread_%_of_r²SCAN's": 28.8, "moments_in_r²SCAN_μB": {"free Ti": 4, "the slab that is left": 0.02}, "note": "That is r²SCAN's lowest state of the free atom, but the real one's has 2 unpaired electrons, by ASE's table."}, "trials_in_r²SCAN": [{"kick_eV": 9.396, "outcome": "the Ti turned back", "after_fs": 204, "steps_calculated": 78, "highest_rise_Å": 3.26, "drift_of_the_total_energy_%_of_the_kick": -0.1}, {"kick_eV": 11.14, "outcome": "Ti leaves", "after_fs": 180, "steps_calculated": 71, "highest_rise_Å": 4.98, "kinetic_energy_along_the_normal_eV": 0.66, "binding_that_remains_eV": 0.4, "spare_eV": 0.18, "drift_of_the_total_energy_%_of_the_kick": 0.7}, {"kick_eV": 11.75, "outcome": "Ti leaves", "after_fs": 154, "steps_calculated": 63, "highest_rise_Å": 4.83, "kinetic_energy_along_the_normal_eV": 0.89, "binding_that_remains_eV": 0.39, "spare_eV": 0.6, "drift_of_the_total_energy_%_of_the_kick": -0.9}], "the_slowest_flight_that_left": {"about": "In r²SCAN, after the kick of 11.14 eV. The rise, the kinetic energy and the pull are along the normal, for the centre of mass of the kicked atoms with any ligands that hung on them, less any that have broken away. Their moment is that within the PAW spheres, which hold only part of it.", "columns": ["fs", "rise_Å", "kinetic_energy_eV", "the_cell's_potential_energy_eV", "pull_back_eV_per_Å", "moment_μB"], "rows": [[8.19, 0.53, 9.36, 1.74, 6.39, 0.3], [17.95, 1.06, 5.34, 4.83, 7.51, 0.63], [31.4, 1.59, 2.98, 4.03, 1.73, 1.21], [44.85, 2.03, 2.58, 4.23, 0.62, 1.81], [61.67, 2.56, 2.18, 6.17, 0.9, 2.06], [78.51, 3.03, 1.68, 7.85, 1.07, 2.17], [100.97, 3.56, 1.16, 9.25, 0.79, 2.3], [123.42, 4.01, 0.88, 8.88, 0.44, 2.37], [151.49, 4.51, 0.72, 8.17, 0.2, 2.44]], "hardest_pull_eV_per_Å": 8.05, "at_a_rise_of_Å": 0.89, "as_Ti_comes_clear": {"angle_from_the_normal_deg": 10, "kinetic_energy_of_its_sideways_motion_eV": 0.02, "kinetic_energy_of_the_slab_eV": 2.55, "largest_move_of_an_atom_of_the_slab_Å": 1.12}}, "tests_of_the_method": {"The frozen removal energy in r²SCAN on a shifted 3×3 mesh": {"eV": 6.53, "difference_eV": 0.03, "difference_%": 0.5}}, "structure": {"about": "In Å, with atoms counted from 0.", "cell": [[10.347, 0.0, 0.0], [-5.174, 8.961, 0.0], [0.0, 0.0, 24.0]], "symbols": ["Ti", "Ti", "Ti", "Ti", "Ti", "Ti", "Ti", "Ti", "Ti", "Ti", "Ti", "Ti", "N", "N", "N", "N", "N", "N", "N", "N", "N", "N", "N", "N", "Ti", "Ti", "Ti", "Ti", "Ti", "Ti", "Ti", "Ti", "Ti", "Ti", "Ti", "Ti", "O", "O", "O", "O", "O", "O", "O", "O", "O", "O", "O", "O", "N", "N", "N", "N", "N", "N", "N", "N", "N", "N", "N", "N", "Ti", "Ti", "Ti", "Ti", "Ti", "Ti", "Ti", "Ti", "Ti", "Ti", "Ti", "Ti", "N", "N", "N", "N", "N", "N", "N", "N", "Ti", "Ti", "Ti", "Ti", "Ti", "Ti", "Ti", "Ti", "Ti", "Ti", "Ti", "Ti", "N", "Cl", "Cl", "Cl", "Cl", "Cl", "Cl", "Cl", "Cl", "Cl"], "positions": [[-1.725, 2.987, 2.95], [-1.725, 5.974, 2.95], [-4.312, 7.468, 2.95], [0.862, 1.494, 2.95], [0.862, 4.481, 2.95], [3.449, 0.0, 2.95], [3.449, 2.987, 2.95], [3.449, 5.974, 2.95], [0.862, 7.468, 2.95], [6.036, 1.494, 2.95], [6.036, 4.481, 2.95], [8.623, 0.0, 2.95], [0.0, 2.987, 4.17], [0.0, 5.974, 4.17], [-2.587, 7.468, 4.17], [2.587, 1.494, 4.17], [2.587, 4.481, 4.17], [5.174, 0.0, 4.17], [5.174, 2.987, 4.17], [5.174, 5.974, 4.17], [2.587, 7.468, 4.17], [7.761, 1.494, 4.17], [-2.587, 4.481, 4.17], [0.0, 0.0, 4.17], [-0.862, 1.494, 5.389], [-0.862, 4.481, 5.389], [-3.449, 5.974, 5.389], [1.725, 0.0, 5.389], [1.725, 2.987, 5.389], [-0.862, 7.468, 5.389], [4.312, 1.494, 5.389], [4.312, 4.481, 5.389], [1.725, 5.974, 5.389], [6.898, 0.0, 5.389], [6.898, 2.987, 5.389], [4.312, 7.468, 5.389], [6.898, 2.987, 2.0], [6.898, 0.0, 2.0], [4.312, 7.468, 2.0], [4.312, 4.481, 2.0], [4.312, 1.494, 2.0], [1.725, 5.974, 2.0], [1.725, 2.987, 2.0], [1.725, 0.0, 2.0], [-0.862, 7.468, 2.0], [-0.862, 4.481, 2.0], [-0.862, 1.494, 2.0], [-3.449, 5.974, 2.0], [0.856, 1.486, 6.63], [0.853, 4.472, 6.625], [-1.71, 5.971, 6.631], [3.454, 0.0, 6.63], [3.45, 2.995, 6.632], [0.873, 7.48, 6.628], [6.03, 1.493, 6.63], [6.026, 4.49, 6.624], [3.45, 5.968, 6.637], [8.615, 0.001, 6.634], [-1.719, 2.987, 6.635], [-4.301, 7.459, 6.629], [5.19, 8.906, 7.796], [0.025, 2.971, 7.786], [7.695, 4.472, 7.802], [-2.567, 7.443, 7.886], [2.568, 1.514, 7.872], [0.037, 6.024, 7.79], [0.013, 8.969, 7.892], [5.195, 2.959, 7.794], [2.513, 4.489, 7.815], [2.621, 7.447, 7.898], [7.713, 1.509, 7.826], [5.18, 6.022, 7.822], [1.735, 0.0, 9.058], [-0.861, 7.466, 9.07], [4.303, 1.499, 9.059], [1.715, 5.971, 9.113], [6.886, 0.033, 9.097], [6.888, 2.995, 9.048], [4.321, 7.488, 9.115], [-3.399, 5.966, 9.08], [-4.279, 7.431, 10.17], [0.888, 1.438, 10.245], [-1.788, 2.997, 10.302], [-1.655, 5.996, 10.272], [3.45, -0.002, 10.336], [0.903, 4.44, 10.167], [0.866, 7.5, 10.183], [5.986, 1.591, 10.243], [3.385, 2.928, 10.233], [3.456, 5.981, 10.324], [8.592, 0.019, 10.188], [6.115, 4.507, 10.216], [1.712, 2.958, 9.066], [-0.73, 4.477, 11.942], [-0.874, 1.424, 11.939], [7.694, -1.337, 11.999], [-3.501, 3.068, 12.053], [2.518, 4.37, 12.006], [5.337, 5.969, 12.013], [1.656, -0.089, 12.027], [-0.763, 7.444, 12.042], [4.27, 1.577, 12.056]], "held_atoms": [0, 1, 2, 3, 4, 5, 6, 7, 8, 9, 10, 11, 12, 13, 14, 15, 16, 17, 18, 19, 20, 21, 22, 23, 24, 25, 26, 27, 28, 29, 30, 31, 32, 33, 34, 35, 36, 37, 38, 39, 40, 41, 42, 43, 44, 45, 46, 47], "kicked_atoms": [89], "direction_of_the_kick": [0, 0, 1], "moves_of_over_0.2_Å_by_the_end_of_the_trial_at_11.14_eV": {"Ti 81": [0.1, 0.14, 0.19], "Ti 88": [0.25, -0.01, 0.04], "Ti 89": [0.0, -0.26, 4.98], "Cl 95": [-0.63, 0.74, -0.04], "Cl 97": [-0.44, -1.03, -0.05], "Cl 98": [1.04, 0.07, -0.21], "Cl 101": [0.12, -0.03, 0.23]}}, "run_times": ["r²SCAN relaxation in VASP (102 atoms): 2,553 s on 32 vCPUs (AMD EPYC).", "single point in VASP (r²SCAN), 6 runs (101 to 102 atoms): 853 to 3,366 s each on 32 vCPUs (AMD EPYC, Intel Xeon).", "single points of a free atom or molecule in VASP, in several spin states (r²SCAN) (1 atoms): 1,972 s on 16 vCPUs (AMD EPYC).", "a leg of a r²SCAN trajectory in VASP, 18 runs (102 atoms): 4,930 to 16,080 s each on 32 vCPUs (AMD EPYC, Intel Xeon).", "single points in VASP (r²SCAN, r²SCAN+rVV10, PBEsol, RPBE), 2 runs (101 to 102 atoms): 749 to 1,869 s each on 32 vCPUs (AMD EPYC, Intel Xeon).", "single points of a free atom or molecule in VASP, in several spin states (r²SCAN, r²SCAN+rVV10, PBEsol, RPBE) (1 atoms): 1,097 s on 16 vCPUs (AMD EPYC).", "r²SCAN single point in VASP, with Bader's charges by critic2 (102 atoms): 1,315 s on 32 vCPUs (Intel Xeon)."]}